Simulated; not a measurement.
{"formula": "CoZr6Cl15", "space_group": "Im-3m", "property": "effective masses", "method": {"name": "r²SCAN without spin–orbit coupling or phonons, as the bare bands' conductivity masses, averaged over each edge's carriers at 300 K", "program": "The DFT code and BoltzTraP2 26.3.1", "known_error": "We have no test on the edges of a gap that may lie between d levels, whose masses depend strongly on the functional."}, "notes": ["The distance to the next band is the least at one k-point, among the states within 0.1 eV of the edge.", "The remaining notes are on the crystal's structure and ground state.", "The gap of a halide in r²SCAN is typically 25 to 35% too narrow, by our tests."], "values": {"electron_mass_mₑ": 1.6, "electron_density_of_states_mass_mₑ": 3.6, "effective_density_of_conduction_states_at_300_K_per_cm3": 1.7e+20, "conduction_bottom_at": "Γ", "distance_to_the_next_conduction_band_eV": 0.0, "hole_mass_mₑ": 1.1, "hole_density_of_states_mass_mₑ": 2.3, "effective_density_of_valence_states_at_300_K_per_cm3": 8.8e+19, "valence_top_at": "Γ", "distance_to_the_next_valence_band_eV": 0.0}, "structure": {"cell": {"a": 10.266}, "sites": [["Co", "2a", 0, 0, 0], ["Zr", "12e", 0.2392, 0, 0], ["Cl", "6b", 0, 0.5, 0.5], ["Cl", "24h", 0, 0.2476, 0.2476]], "relaxed_in": "r²SCAN", "starting_structure": "a calculated one from the Materials Project"}, "ground_state": {"method": "r²SCAN", "program": "dft", "energy_above_hull_meV_per_atom": 0, "magnetic_order": "none"}, "notes_on_the_results": {"notes": ["Three bands meet at the conduction bottom.", "Three bands meet at the valence top."]}, "run_times": {"this_property": ["r²SCAN single point with band energies, 2 runs (22 atoms, 3×3×3 k-mesh): 17 s (bands at 10 k-points) and 27 s (bands at 14 k-points) on 4 vCPUs (AMD EPYC).", "r²SCAN single point with band energies, 4 runs (22 atoms, 3×3×3 k-mesh): from 16 s (bands at 61 k-points) to 39 s (bands at 320 k-points) on 16 vCPUs (AMD EPYC), summing to 1.9 min.", "BoltzTraP2, band interpolation and Boltzmann transport (22 atoms, 7 bands, 191 irreducible k-points): 6 s on 4 vCPUs (AMD EPYC).", "Together these used 33 vCPU-minutes."]}}